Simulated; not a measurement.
{"formula": "TiTaMoRu", "space_group": "P4mm", "property": "orbital make-up of the electronic states", "method": {"name": "r²SCAN, with Löwdin's projections of the states", "program": "our DFT code", "known_error": "In our tests on 61 crystals, our DFT code and VASP agreed within 0.05 eV on a centre and 1 point on a share nine times in ten, but another choice of orbitals often changes a share by 10 to 60% of itself, and typically moves a centre by 0.1 eV, or by 0.3 for an early metal's d and 0.7 for a metal's p."}, "notes": ["Our DFT code projects the states on free atoms' orbitals, made orthogonal by Löwdin's method, and our own script averages over energy, so counts and shares are approximate.", "A shell's centre is the mean energy of the middle 80% of its filled states, over all its element's atoms, and its marks are the means around their 10% and 90% points. Its count includes its share of the bonds, so a formally empty shell has one too.", "Energies are from the Fermi level, and states are counted down to −12 eV, or −17 for Ti 3d, Ta 5d and Mo 4d. A shell may have gaps between its marks, so its centre is a mean and needn't be a level. Weight in a distant band can pull a mark far out, and the centre too.", "Densities of states are of both spins, and are converged to about 5%, except beside narrow peaks and in dips. Those at the Fermi level are averaged over about 0.1 eV, so beside a steep edge they take in its tail.", "The rest of the states lies in shells that aren't named, such as most elements' outer s, or in no orbital, as between the atoms. Most metals' empty p shells aren't projected on, so their neighbours' counts and shares take in part of that weight.", "These states are calculated without spin–orbit coupling, which would split Ta 5d."], "values": {"filled_shells": {"Ti 3d": {"electrons_per_atom": 2.8, "centre_eV": -1.84, "lower_mark_eV": -3.8, "upper_mark_eV": -0.5}, "Ta 5d": {"electrons_per_atom": 3.8, "centre_eV": -2.69, "lower_mark_eV": -4.5, "upper_mark_eV": -0.7}, "Mo 4d": {"electrons_per_atom": 5.4, "centre_eV": -1.99, "lower_mark_eV": -4.0, "upper_mark_eV": -0.5}, "Ru 4d": {"electrons_per_atom": 7.3, "centre_eV": -2.84, "lower_mark_eV": -4.4, "upper_mark_eV": -1.2}}, "states_at_the_fermi_level_per_eV_per_atom": 0.76, "mean_states_per_eV_per_atom_in_ranges_from_the_fermi_level": {"−1.5 to 0 eV": 1.06, "−0.3 to 0 eV": 0.66, "0 to 0.3 eV": 0.61, "0 to 1.5 eV": 0.59}, "shares_at_the_fermi_level_percent": {"Mo 4d": 42, "Ru 4d": 16, "Ti 3d": 16, "Ta 5d": 14, "the rest": 13}, "states_at_the_fermi_level_per_eV_per_atom_of_its_element": {"Ti 3d": 0.47, "Ta 5d": 0.41, "Mo 4d": 1.27, "Ru 4d": 0.49}}, "structure": {"cell": {"a": 3.144, "c": 6.329}, "sites": [["Ti", "1a", 0, 0, 0], ["Ta", "1a", 0, 0, 0.4979], ["Mo", "1b", 0.5, 0.5, 0.7534], ["Ru", "1b", 0.5, 0.5, 0.2484]], "relaxed_in": "r²SCAN", "starting_structure": "a calculated one from the Alexandria database"}, "ground_state": {"method": "r²SCAN", "program": "our DFT code", "energy_above_hull_meV_per_atom": 91, "magnetic_order": "none"}, "notes_on_the_results": {"notes": ["Within 1.5 eV of the Fermi level the density of states, per eV and atom and averaged over about 0.1 eV, is highest (1.42) at −0.90 eV. Within 1.5 eV of the Fermi level it is lowest (0.23) at +0.45 eV."]}, "run_times": {"this_property": ["Our DFT code, r²SCAN single point with density of states (4 atoms, 726 k-points, 4,851-point k-mesh for the density of states): 54 s on 4 vCPUs (Intel Xeon)."]}}